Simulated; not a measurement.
{"reaction": "Te(NiPr2)2 → TeH(NiPr2) + iPrN=CMe2", "what": "β-Hydride elimination from NiPr2 in bis(diisopropylamido)tellurium, in the gas", "ligands": {"NiPr2": "diisopropylamido"}, "about": "Each species is calculated as one uncharged molecule in vacuum, in its lowest form found, whatever its form in a real solid, liquid or vapour. Molecules are chosen to fill series, and some have never been made.", "series": ["β-Hydride elimination from NiPr2 in M(NiPr2)2, in the gas", "β-Hydride elimination from X in TeX2, in the gas"], "method": {"program": "The DFT code, in Gaussian basis sets, with all electrons and scalar relativity (X2C).", "structures": "Shapes, conformers and spins were searched with the learned potential OrbMol-v2. The lowest few of each spin were then relaxed in PBE0-D3(BJ), which also gave the harmonic vibrations. That used x2c-TZVPPall on C and H, and the energies' basis on other atoms.", "energies": "Single points on those structures, each with a search for lower electronic states, in x2c-TZVPPall (quadruple zeta from K on) with added diffuse functions, and with no counterpoise correction. Open shells are unrestricted, and so is a singlet where that lowers it. Each species has the spin that is lowest in ωB97M-V, which is the main method. ωB97M(2) is a double hybrid.", "CCSD(T)": "On restricted Hartree–Fock orbitals, in x2c-TZVPPall, plus MP2's change on going to x2c-QZVPPall with added diffuse functions. Hf to Hg instead have cc-pwCVTZ-PP and cc-pwCVQZ-PP, with core potentials. The valence is correlated, with any shells just under it, and the rest is frozen. It isn't extrapolated to a complete basis.", "thermal_terms": "An ideal gas at 1 bar, of rigid rotors with PBE0-D3(BJ)'s unscaled harmonic vibrations. The entropy of modes under about 100 cm⁻¹ is damped by Grimme's formula. Only one conformer counts, so entropies and free energies of floppy molecules are rough. All the methods share these terms, and the spin–orbit shift.", "charges_and_bond_orders": "Intrinsic charges and spin populations come from the DFT code's own form of intrinsic atomic orbitals, and bond orders are Wiberg–Mayer indices in similar orbitals.", "spin_orbit_coupling": "Its shift is that of self-consistent two-component PBE0, in a triple-zeta basis with spin–orbit core potentials on heavy atoms. A light degenerate radical has its first-order lowering instead, and a free F, Cl or Br atom has its hydride's shift plus that lowering (an atom's from the DFT code's built-in PBE atom)."}, "check_against_measurements": "This kind of step is unchecked, as the check had no such case. On 16 measured enthalpies of reductive elimination (of H2, CH4, SiH4 or a halogen, mostly from groups 13 and 14), ωB97M-V is off by a mean of 11 kJ/mol (3.7%), and passes the marks that were set beforehand.", "check_of_the_search": "Of 139 random reactions that were searched again, with 2.5 times the effort and other random starts, 0 of 263 species and 2 of 32 saddles came out over 4 kJ/mol lower. The largest fall in a barrier was 41 kJ/mol (13%). The reaction enthalpies moved by a mean of 0.1 kJ/mol (0.04%). That leaves out 1 whose repeat hadn't ended.", "doubts": ["Some of these results are doubtful; see the notes after them."], "products_less_reactants": {"enthalpy_at_298_K_kJ_per_mol": {"ωB97M-V": 43.5, "PBE0-D3(BJ)": 47.7, "r²SCAN-D4": 39.7, "ωB97M(2)": 47.1, "CCSD(T)": 43.8}, "agreement": "The 5 values agree on its sign. They span 8 kJ/mol, or 18% of ωB97M-V's.", "its_parts_kJ_per_mol": {"ωB97M-V electronic energy": 61.7, "spin–orbit shift": 0.0, "PBE0-D3(BJ) zero-point energy": -19.4, "heating to 298 K": 1.2}, "PBE0-D3(BJ)_entropy_at_298_K_J_per_mol_K": 209, "ωB97M-V_Gibbs_energy_at_1_bar_kJ_per_mol": {"298 K": -19, "500 K": -63, "700 K": -107}, "D3(BJ)_dispersion's_part_of_PBE0's_value_kJ_per_mol": 31.5}, "barrier": {"path": "One step, in the reactant's spin, in which a hydrogen moves from the ligand's β carbon to the centre, through a four-membered ring. No other mechanism was searched, and one may be faster.", "search": "It's the lowest found in 48 tries with the learned potential OrbMol-v2, refined in PBE0-D3(BJ). Only the potential's own saddle, which lies close by, was followed downhill to both sides.", "check_against_measurements": "This reaction counts as unchecked, as the check had too few cases like it. A check on 9 measured activation energies (of β-hydride elimination from alkyls of B, Al and Ga, and of the decay of SiH4, Si2H6 and GeH4) missed its marks, as only 5 gave a saddle in PBE0. With ωB97M-V added for such saddles, 9 of the same cases give one, and ωB97M-V is off by a mean of 10 kJ/mol (6.3%), and most on Si2H6, whose saddle lies under its products. Its changes between like molecules are 83% off, and too few are clear for a verdict.", "from_the_separate_reactants_to_the_saddle_without_tunnelling": {"enthalpy_at_298_K_kJ_per_mol": {"ωB97M-V": 204.3, "PBE0-D3(BJ)": 171.3, "r²SCAN-D4": 143.2, "ωB97M(2)": 187.9, "CCSD(T)": 171.3}, "agreement": "The 5 values agree on its sign. They span 61 kJ/mol, or 30% of ωB97M-V's.", "its_parts_kJ_per_mol": {"ωB97M-V electronic energy": 224.2, "spin–orbit shift": -2.4, "PBE0-D3(BJ) zero-point energy": -16.4, "heating to 298 K": -1.1}, "PBE0-D3(BJ)_entropy_at_298_K_J_per_mol_K": -4, "ωB97M-V_Gibbs_energy_at_1_bar_kJ_per_mol": {"298 K": 206, "500 K": 206, "700 K": 206}, "D3(BJ)_dispersion's_part_of_PBE0's_value_kJ_per_mol": 12.0}, "saddle_in_PBE0-D3(BJ)": {"imaginary_wavenumber_cm⁻¹": 206, "breaking": [{"bond": "C–H", "length_Å": 1.306, "order": 0.51}, {"bond": "Te–N", "length_Å": 2.659, "order": 0.41}], "forming": [{"bond": "Te–H", "length_Å": 1.964, "order": 0.38}], "moving_hydrogen's_intrinsic_charge_e": 0.04, "centre's_intrinsic_charge_e": 0.39, "atoms_Å": "Te 0.000 0.000 0.000; C 1.200 -0.767 -3.179; C 1.778 0.204 -2.157; C 2.389 1.441 -2.797; N 2.376 -0.425 -1.116; C 3.504 0.195 -0.450; C 4.239 -0.889 0.321; C 3.196 1.367 0.483; H 2.008 -1.127 -3.821; H 0.442 -0.290 -3.804; H 0.761 -1.621 -2.667; H 0.656 0.704 -1.712; H 3.324 1.160 -3.291; H 1.719 1.845 -3.555; H 2.609 2.226 -2.077; H 4.182 0.576 -1.230; H 4.528 -1.704 -0.343; H 3.585 -1.301 1.093; H 5.135 -0.492 0.804; H 2.576 2.131 0.016; H 2.659 1.009 1.363; H 4.129 1.833 0.810; C -1.830 0.850 3.530; C -1.749 1.311 2.079; C -2.906 2.234 1.717; N -1.625 0.191 1.152; C -2.745 -0.750 1.093; C -2.320 -2.155 1.497; C -3.414 -0.748 -0.274; H -1.845 1.712 4.200; H -0.968 0.231 3.783; H -2.735 0.270 3.722; H -0.823 1.883 1.966; H -2.924 3.098 2.385; H -2.802 2.593 0.692; H -3.871 1.729 1.807; H -3.483 -0.406 1.823; H -3.177 -2.832 1.498; H -1.875 -2.154 2.493; H -1.581 -2.542 0.792; H -3.745 0.256 -0.543; H -2.711 -1.091 -1.036; H -4.279 -1.414 -0.282"}}, "rates": {"method": "Transition-state theory for this one path, with no tunnelling or recrossing. It's capped where the step or its reverse would outrun the collisions of hard spheres 5 Å across. It's the forward rate alone, in the high-pressure limit, so a small molecule at a reactor's pressure can be far slower, and a surface far faster. The rates aren't checked against measurements, and an error of 10 kJ/mol changes one 8-fold at 300 °C. The methods share their entropies, whose error can be tenfold too, and isn't in the spread.", "200 °C": {"log10_of_the_rate_per_s": {"ωB97M-V": -9.7, "PBE0-D3(BJ)": -6.1, "r²SCAN-D4": -3.0, "ωB97M(2)": -7.9, "CCSD(T)": -6.1}, "spread_across_methods_in_powers_of_ten": 6.7, "in_ωB97M-V": {"set_by": "the saddle", "ΔH_kJ_per_mol": 204, "log10_of_the_prefactor_of_exp(−ΔH/RT)_per_s": 12.8}}, "300 °C": {"log10_of_the_rate_per_s": {"ωB97M-V": -5.7, "PBE0-D3(BJ)": -2.7, "r²SCAN-D4": -0.1, "ωB97M(2)": -4.2, "CCSD(T)": -2.7}, "spread_across_methods_in_powers_of_ten": 5.6, "in_ωB97M-V": {"set_by": "the saddle", "ΔH_kJ_per_mol": 204, "log10_of_the_prefactor_of_exp(−ΔH/RT)_per_s": 12.9}}, "400 °C": {"log10_of_the_rate_per_s": {"ωB97M-V": -2.8, "PBE0-D3(BJ)": -0.3, "r²SCAN-D4": 1.9, "ωB97M(2)": -1.5, "CCSD(T)": -0.3}, "spread_across_methods_in_powers_of_ten": 4.7, "in_ωB97M-V": {"set_by": "the saddle", "ΔH_kJ_per_mol": 204, "log10_of_the_prefactor_of_exp(−ΔH/RT)_per_s": 13.0}}}, "species": [{"species": "Te(NiPr2)2", "name": "bis(diisopropylamido)tellurium", "formula": "C12H28N2Te", "spin": "singlet", "starts_relaxed": {"by the learned potential": 68, "by DFT, until clearly higher": 2}, "in_PBE0-D3(BJ)": {"bonds_to_the_centre": [{"ligand": "NiPr2", "count": 2, "distances_Å": {"Te–N": 1.994}, "bond_order": 0.89, "relaxed_force_constant_N_per_m": 287, "ligand's_intrinsic_charge_e": -0.29}], "angles_degrees": {"N–Te–N": [106]}, "centre's_charge_e": {"intrinsic": 0.6, "Bader": 0.94}, "dipole_moment_D": 0.84, "highest_filled_level_eV": -5.79, "orbital_gap_eV": 5.5, "zero_point_energy_kJ_per_mol": 1021.7, "entropy_at_298_K_J_per_mol_K": 616, "strongest_harmonic_infrared_bands_[cm⁻¹,km/mol]": [[1185, 86], [1229, 159], [3042, 117], [3051, 86], [3122, 223]], "atoms_Å": "Te 0.000 0.000 0.000; C 2.125 -3.298 -1.191; C 1.737 -1.879 -1.592; C 2.637 -1.356 -2.707; N 1.684 -0.965 -0.455; C 2.916 -0.768 0.305; C 2.819 -1.298 1.727; C 3.382 0.681 0.292; H 3.151 -3.344 -0.818; H 2.060 -3.968 -2.051; H 1.461 -3.671 -0.412; H 0.719 -1.915 -1.989; H 3.676 -1.277 -2.380; H 2.615 -2.029 -3.567; H 2.307 -0.369 -3.032; H 3.681 -1.357 -0.210; H 2.511 -2.344 1.732; H 2.084 -0.724 2.295; H 3.779 -1.214 2.241; H 3.499 1.039 -0.732; H 2.654 1.320 0.796; H 4.339 0.786 0.809; C -0.437 -2.257 3.449; C -0.838 -0.977 2.724; C -2.077 -0.351 3.355; N -0.977 -1.180 1.285; C -2.024 -2.094 0.835; C -1.472 -3.232 -0.006; C -3.163 -1.385 0.113; H -0.246 -2.052 4.505; H 0.467 -2.679 3.010; H -1.225 -3.012 3.402; H -0.020 -0.263 2.842; H -1.914 -0.164 4.419; H -2.315 0.598 2.871; H -2.947 -1.006 3.266; H -2.444 -2.537 1.743; H -2.262 -3.936 -0.277; H -0.694 -3.772 0.536; H -1.037 -2.844 -0.931; H -3.583 -0.592 0.733; H -2.804 -0.937 -0.817; H -3.961 -2.088 -0.139"}}, {"species": "TeH(NiPr2)", "name": "(diisopropylamido)hydridotellurium", "formula": "C6H15NTe", "spin": "singlet", "starts_relaxed": {"by the learned potential": 32, "by DFT, until clearly higher": 3}, "in_PBE0-D3(BJ)": {"bonds_to_the_centre": [{"ligand": "H", "count": 1, "distances_Å": {"Te–H": 1.678}, "bond_order": 0.94, "relaxed_force_constant_N_per_m": 244, "ligand's_intrinsic_charge_e": -0.06}, {"ligand": "NiPr2", "count": 1, "distances_Å": {"Te–N": 2.009}, "bond_order": 0.92, "relaxed_force_constant_N_per_m": 265, "ligand's_intrinsic_charge_e": -0.25}], "angles_degrees": {"H–Te–N": [100]}, "centre's_charge_e": {"intrinsic": 0.32, "Bader": 0.68}, "dipole_moment_D": 1.19, "highest_filled_level_eV": -6.15, "orbital_gap_eV": 5.51, "zero_point_energy_kJ_per_mol": 527.7, "entropy_at_298_K_J_per_mol_K": 438, "strongest_harmonic_infrared_bands_[cm⁻¹,km/mol]": [[1214, 64], [2043, 89], [3047, 65], [3124, 85], [3136, 75]], "atoms_Å": "Te 0.000 0.000 0.000; H -1.326 -0.617 -0.822; C -0.989 1.092 3.101; C -1.326 -0.324 2.665; C -2.741 -0.390 2.104; N -0.278 -0.864 1.792; C 0.043 -2.287 1.934; C -0.793 -3.232 1.081; C 1.526 -2.535 1.712; H -1.717 1.448 3.832; H 0.006 1.131 3.547; H -1.009 1.775 2.248; H -1.289 -0.958 3.558; H -2.829 0.244 1.218; H -3.460 -0.030 2.843; H -3.023 -1.405 1.826; H -0.168 -2.510 2.987; H -1.860 -3.118 1.272; H -0.614 -3.044 0.019; H -0.523 -4.270 1.284; H 2.124 -1.885 2.351; H 1.774 -3.574 1.936; H 1.801 -2.343 0.672"}}, {"species": "iPrN=CMe2", "name": "N-isopropyl-2-propanimine", "formula": "C6H13N", "smiles": "CC(C)=NC(C)C", "spin": "singlet"}], "notes_on_the_results": {"doubts": ["ωB97M-V's barrier is 33 kJ/mol above CCSD(T)'s 191 (both electronic), so the main value is unsure.", "The DFT code warned of the saddle in r²SCAN-D4 (changed spin), so that method's value is less sure."]}, "run_times": ["search over shapes, conformers and spins, with the learned potential OrbMol-v2, 3 runs (20 to 43 atoms): 51 to 679 s each on 4 vCPUs (AMD EPYC).", "PBE0-D3(BJ) relaxations and vibrations, in the DFT code (43 atoms): 931 s on 16 vCPUs (AMD EPYC).", "single points in four functionals, with PBE0's charges and bond orders, in the DFT code, 2 runs (43 atoms): 396 to 1,410 s each on 16 vCPUs (AMD EPYC, Intel Xeon).", "PBE0-D3(BJ) relaxations and vibrations, in the DFT code, 2 runs (20 to 23 atoms): 37 to 502 s each on 8 vCPUs (AMD EPYC).", "single points in four functionals, with PBE0's charges and bond orders, in the DFT code, 2 runs (20 to 23 atoms): 65 to 297 s each on 8 vCPUs (AMD EPYC).", "PBE0 single points without and with spin–orbit coupling, in the DFT code, 2 runs (43 atoms): 55 to 85 s each on 16 vCPUs (AMD EPYC).", "CCSD(T) in a triple-zeta basis, and MP2 in a quadruple-zeta one, in the DFT code, 2 runs (43 atoms): 164 to 200 s each on one H200.", "PBE0 single points without and with spin–orbit coupling, in the DFT code (23 atoms): 22 s on 8 vCPUs (AMD EPYC).", "CCSD(T) in a triple-zeta basis, and MP2 in a quadruple-zeta one, in the DFT code (23 atoms): 407 s on 32 vCPUs (AMD EPYC).", "PBE0 single points without and with spin–orbit coupling, in the DFT code (20 atoms): 14 s on 4 vCPUs (AMD EPYC).", "CCSD(T) in a triple-zeta basis, and MP2 in a quadruple-zeta one, in the DFT code (20 atoms): 142 s on 16 vCPUs (AMD EPYC).", "search for the saddle point, with the learned potential OrbMol-v2 (43 atoms): 2,899 s on 4 vCPUs (AMD EPYC).", "PBE0-D3(BJ) saddle search and vibrations, in the DFT code (43 atoms): 626 s on 16 vCPUs (AMD EPYC)."]}